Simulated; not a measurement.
{"formula": "Y6IrBi2", "space_group": "P-62m", "property": "Mössbauer parameters", "of": {"nucleus": "193Ir"}, "method": {"name": "r²SCAN+rVV10", "program": "dft", "known_error": "These runs use the DFT code's usual PAW data, as the ground state did."}, "notes": ["The hyperfine field rests on the calculated magnetic order, leaves out its orbital and dipolar parts, which can be as large, and isn't given as a value. It has hardly been tested at this nucleus, and may be several times off.", "Spin–orbit coupling is left out, which can move the gradients at and beside Ir and Bi. In our tests it moved some heavy elements' by next to nothing, and Bi's in Bi₂Se₃ by over half.", "The gradients are those of the magnetic state, whose order, uneven filling of the orbitals or slight distortion can give a site a gradient or an asymmetry that the structure's symmetry forbids.", "The remaining notes are on the crystal's structure and ground state.", "r²SCAN+rVV10 can give a metal moments that are too large, or that the real one lacks, and can choose the wrong order."], "values": {"sites": {"Ir": {"isomer_shift_mm_per_s": 2.1, "quadrupole_splitting_mm_per_s": 3.42, "Vzz_1e21_V_per_m2": 22.2, "asymmetry": 0, "Vzz_axis": "along c", "contact_hyperfine_field_T": null}}}, "structure": {"cell": {"a": 8.343, "c": 4.17}, "sites": [["Y", "3f", 0.3947, 0, 0], ["Y", "3g", 0.7623, 0, 0.5], ["Ir", "1a", 0, 0, 0], ["Bi", "2d", "1/3", "2/3", 0.5]], "relaxed_in": "r²SCAN+rVV10", "starting_structure": "a calculated one from the Alexandria database"}, "ground_state": {"method": "r²SCAN+rVV10", "program": "dft", "energy_above_hull_meV_per_atom": 18, "magnetic_order": "ferromagnetic"}, "notes_on_the_results": {"notes": ["The parameters are for atoms at rest. Velocities are for the γ ray of 73 keV. The splitting has the sign of eQVzz, for the ground level's tabulated quadrupole moment Q of +751 mb (Stone, IAEA, INDC(NDS)-0833, 2021).", "At Ir the calculation gives a contact hyperfine field of +11.0 T, counted as positive along the crystal's net spin moment.", "By Löwdin's projections in the DFT code, Ir's d orbitals hold 8.06 electrons, and dxy + dx²−y² − (dxz + dyz)/2 − dz² is 0.00, with z along the axis of Vzz. These counts move charge from anions to cations, so they compare only between sites with like neighbours, and to about 0.03 electron. A positive imbalance makes Vzz more positive, but uneven p orbitals, which aren't counted, often outweigh it.", "The isomer shift is against Ir metal, from the density at the nucleus by a straight line that is fitted to the measured shifts of 7 sites. So few sites make the known error itself unsure, and five of them are complex ions, which we calculated in salts of our own choice."]}, "run_times": {"this_property": ["r²SCAN+rVV10 single point with electric field gradients (9 atoms, 2,000 k-points, spin-polarised): 2.7 min on 16 vCPUs (Intel Xeon).", "r²SCAN+rVV10 single point with electric field gradients on a coarser k-mesh as a check (9 atoms, 960 k-points, spin-polarised): 5.2 min on 4 vCPUs (Intel Xeon).", "r²SCAN+rVV10 single point (9 atoms, 432 k-points, spin-polarised): 61 s on 16 vCPUs (AMD EPYC).", "Together these used 80 vCPU-minutes."]}}